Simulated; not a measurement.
{"formula": "Y2TeSe", "space_group": "R3m", "property": "orbital make-up of the electronic states", "method": {"name": "r²SCAN+rVV10, with Löwdin's projections of the states", "program": "our DFT code", "known_error": "In our tests on 61 crystals, our DFT code and VASP agreed within 0.05 eV on a centre and 1 point on a share nine times in ten, but another choice of orbitals often changes a share by 10 to 60% of itself, and typically moves a centre by 0.1 eV, or by 0.3 for an early metal's d and 0.7 for a metal's p."}, "notes": ["Our DFT code projects the states on free atoms' orbitals, made orthogonal by Löwdin's method, and our own script averages over energy, so counts and shares are approximate.", "A shell's centre is the mean energy of the middle 80% of its filled states, over all its element's atoms, and its marks are the means around their 10% and 90% points. Its count includes its share of the bonds, so a formally empty shell has one too.", "Energies are from the Fermi level, and states are counted down to −17 eV. A shell may have gaps between its marks, so its centre is a mean and needn't be a level. Weight in a distant band can pull a mark far out, and the centre too.", "Densities of states are of both spins, and are converged to about 5%, except beside narrow peaks and in dips. Those at the Fermi level are averaged over about 0.1 eV, so beside a steep edge they take in its tail.", "The rest of the states lies in shells that aren't named, such as most elements' outer s, or in no orbital, as between the atoms. Most metals' empty p shells aren't projected on, so their neighbours' counts and shares take in part of that weight.", "The d shell of Y is wide enough to take in part of the neighbours' states, so its weight in the filled states and at the Fermi level can be too high.", "These states are calculated without spin–orbit coupling, which would split Se 4p and Te 5p."], "caution": "The crystal's structure or ground state is in some doubt; see the notes after the results.", "structure": {"cell": {"a": 4.091, "c": 21.738}, "sites": [["Y", "3a", 0, 0, 0], ["Y", "3a", 0, 0, 0.1876], ["Te", "3a", 0, 0, 0.4261], ["Se", "3a", 0, 0, 0.5963]], "relaxed_in": "r²SCAN+rVV10", "starting_structure": "a calculated one from the Alexandria database"}, "values": {"filled_shells": {"Y 4d": {"electrons_per_atom": 2.2, "centre_eV": null, "lower_mark_eV": null, "upper_mark_eV": -0.6}, "Te 5s": {"electrons_per_atom": 1.6, "centre_eV": -12.61, "lower_mark_eV": -13.0, "upper_mark_eV": -12.0}, "Te 5p": {"electrons_per_atom": 4.5, "centre_eV": -4.2, "lower_mark_eV": -5.8, "upper_mark_eV": -3.0}, "Se 4p": {"electrons_per_atom": 4.5, "centre_eV": -5.42, "lower_mark_eV": -6.4, "upper_mark_eV": -4.2}}, "states_at_the_fermi_level_per_eV_per_atom": 0.098, "mean_states_per_eV_per_atom_in_ranges_from_the_fermi_level": {"−1.5 to 0 eV": 0.32, "−0.3 to 0 eV": 0.098, "0 to 0.3 eV": 0.3, "0 to 1.5 eV": 0.69}, "shares_at_the_fermi_level_percent": {"Y 4d": 85, "Te 5p": 4, "Se 4p": 3, "Te 5s": 1, "the rest": 8}, "states_at_the_fermi_level_per_eV_per_atom_of_its_element": {"Y 4d": 0.17, "Te 5s": 0.002, "Te 5p": 0.015, "Se 4p": 0.012}}, "ground_state": {"method": "r²SCAN+rVV10", "program": "our DFT code", "energy_above_hull_meV_per_atom": 15, "magnetic_order": "none"}, "notes_on_the_results": {"notes": ["Part of Y 4d lies far down, among the s bands, which pull its lower mark down to −9.7 eV, and can pull its centre too, which comes out at −3.43 eV, so neither is given as a value.", "Within 1.5 eV of the Fermi level the density of states, per eV and atom and averaged over about 0.1 eV, is highest (1.13) at +0.65 eV. It stays above half of that from +0.28 to +0.88 eV. Within 1.5 eV of the Fermi level it is lowest (0.071) at −0.10 eV.", "The remaining notes are on the crystal's structure and ground state.", "The crystal lies 15 meV per atom above another structure of this formula, one built by analogy with a form of Y₂CTe, in space group P6_3/mmc."]}, "run_times": {"this_property": ["Our DFT code, r²SCAN+rVV10 single point with density of states (4 atoms, 10×10×10 k-mesh, 19×19×19 k-mesh for the density of states): 20 s on 16 vCPUs (AMD EPYC)."]}}